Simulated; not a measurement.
{"formula": "Fr2NaBiI6", "space_group": "Fm-3m", "property": "refractive index and optical absorption", "method": {"name": "r²SCAN+rVV10 by independent particles, moved to HSE06's gap, without excitons, local fields, phonons or spin–orbit coupling", "program": "dft", "known_error": "In our tests on 54 crystals with direct gaps over 1.2 eV, it missed the refractive index measured below the gap by 3% on average, while Abbe numbers were about a quarter too high, and absorption near the edge was often only half the measured."}, "notes": ["The onsets share the error of HSE06's gap. In our tests on 56 compounds of Tl, Pb or Bi, HSE06 without spin–orbit coupling missed the measured gap by 0.5 eV on average, and was usually too wide.", "The remaining notes are on the crystal's structure and ground state.", "Nearly all the compounds of Fr from which the hull is built are copies of like elements' compounds, so a missing competing phase is likelier than usual.", "Without spin–orbit coupling, the gap in r²SCAN+rVV10 of a compound of Pb, Bi or Po can be far wider than the real one, as it is in PbTe and Bi₂Te₃.", "With spin–orbit coupling a gap in r²SCAN+rVV10 is usually too narrow, so it needn't be nearer the real one than the gap without."], "caution": "Some of these results are doubtful; see the notes after them.", "values": {"refractive_index_at_long_wavelengths": 2.11, "electronic_permittivity": 4.47, "refractive_index_at_589_nm": 2.26, "abbe_number": 9.4, "onset_of_direct_absorption_at_1_per_μm_eV": 3.28, "onset_above_band_gap_eV": 0.28, "onset_of_direct_absorption_at_10_per_μm_eV": 3.38, "direct_absorption_at_589_nm_per_μm": 0, "efficiency_of_an_ideal_solar_cell_0.5_μm_thick_by_direct_absorption_percent": 2.2}, "structure": {"cell": {"a": 12.23}, "sites": [["Fr", "8c", 0.25, 0.25, 0.25], ["Na", "4a", 0, 0, 0], ["Bi", "4b", 0.5, 0.5, 0.5], ["I", "24e", 0.2509, 0, 0]], "relaxed_in": "r²SCAN+rVV10", "starting_structure": "a guess, made by putting other elements into another crystal's structure, with its cell estimated from like compounds, by learned potentials and a fit to DFT's volumes"}, "ground_state": {"method": "r²SCAN+rVV10", "program": "dft", "energy_above_hull_meV_per_atom": 26, "magnetic_order": "none"}, "notes_on_the_results": {"notes": ["Every transition is moved up by 0.43 eV, which makes the least direct gap 3.28 eV, as in HSE06. The band gap in HSE06 is 3.00 eV, and without phonons nothing is absorbed between the two.", "The transition across r²SCAN+rVV10's least direct gap, at L, is allowed: its Kane energy 2|p|²/m is 3.24 eV, as a mean over polarisations. That is summed over the 2 transitions within about 0.03 eV of the lowest. Another strong transition lies only 0.11 eV higher, and isn't counted.", "Up to 10 eV, the mean ε₂, smoothed by 0.1 eV, has peaks of 4.8 at 3.7 eV, 7.6 at 4.4 eV, 6.6 at 7.3 eV and 4.0 at 9.5 eV.", "Sunlight (AM1.5G) offers 1.9 mA/cm² above the band gap of 3.00 eV, of which a film 500 nm thick on a mirror, with no reflection at its front, absorbs 0.9 by direct transitions. With only the radiative loss of a perfect absorber with that gap, a film's efficiency would be 2.2%.", "Spin–orbit coupling, which is left out, narrows the least direct gap by 0.96 eV, and may move the onsets by as much. The Abbe number would be lower, with the edge so near to blue light. A solar cell's efficiency could be far from this one."]}, "run_times": {"this_property": ["HSE06 single point with band energies (10 atoms, 3×3×3 k-mesh, bands at 3 k-points): 18 s on 32 vCPUs (Intel Xeon).", "r²SCAN+rVV10 single point with independent-particle optics, 2 runs (10 atoms, 4×4×4 k-mesh): 57 s (1 k-point for the optics, 29 empty bands) and 6.6 min (75 empty bands, k·p interpolation between the k-points) on 4 vCPUs (Intel Xeon).", "Together these used 40 vCPU-minutes."]}}